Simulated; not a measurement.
{"material": "CrB₂ on Si(110)", "family": "metallic compounds on silicon and germanium", "design": {"semiconductor": "Si", "face": "(110)", "contact": "CrB2"}, "method": "Our DFT code. The contact is strained by up to 7% to fit the semiconductor's face, in up to eight orientations. For each, the learned potential PET-MAD searches where the two crystals end and how their outer atoms lie. Cells are ranked by its interface energy plus its energy for straining 1 nm of the contact. The lowest four, of those within 0.4 J/m² of the lowest, are relaxed in r²SCAN with PAW at 480 eV. Each alternates semiconductor and contact, with no vacuum and two interfaces, which are searched separately. Unless the face is polar, its barrier is the mean of the two. The electrostatic potential in the semiconductor's middle places the bulk's HSE06 band edges against r²SCAN's Fermi level, and the result is the mean over the cells. A cell's k-mesh is shifted to leave out the zone's centre and its other high-symmetry points, so that r²SCAN's narrow gap holds the Fermi level back less. VASP supplied the edges' small steps from the k-mesh to the true extrema, and the valence edge's rise by spin–orbit coupling.", "check_against_measurements": {"summary": "This method failed its comparison with measurements on such contacts. Against published barriers of 12 compound contacts on Si and Ge, half of them sputtered nitrides and most with one reading, it was 0.30 eV off (root mean square). The difference between two contacts was 0.36 eV off, which is worse than the 0.26 eV of predicting none, and had the right sign in only 7 of 18 pairs that differ by 0.2 eV or more. Three of the nitrides, including the worst miss, had an amorphous layer at the interface, which the calculation lacks, but it fails without them too. SiGe and interface energies are unchecked. So these values are this method's, and aren't known to be a real contact's.", "properties": {}}, "no_result": "4 of its 4 cells gave no result, as their electrons didn't reach self-consistency, their distances or energies were impossible, or their runs were lost.", "run_times": ["structure search with the learned potential PET-MAD, 9 runs (176 to 265 atoms): 882 to 1,748 s each on 16 vCPUs (AMD EPYC, Intel Xeon)."]}